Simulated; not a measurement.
{"formula": "TlAgPuS3", "space_group": "Cmcm", "property": "refractive index and optical absorption", "method": {"name": "r²SCAN by independent particles, moved to HSE06's gap, without excitons, local fields, phonons or spin–orbit coupling", "program": "dft", "known_error": "We have no test on magnets, and in our tests on 54 other crystals with direct gaps over 1.2 eV, it missed the refractive index measured below the gap by 3% on average."}, "notes": ["In a magnet one shift for all transitions is crude, and those within an ion's own shell, which colour many such crystals, are missing. With Tl and Pu, spin–orbit coupling could lower the edge by anything from almost nothing to about 1.2 eV, and no value from this spectrum is corrected for that. If p, d or f levels of Tl and Pu form a band edge, spin–orbit coupling mixes them, which can brighten a weak or forbidden transition, though not one that parity forbids. r²SCAN misplaces the f levels of Pu, so the transitions from or to them are unreliable.", "Spin–orbit coupling, which is left out, splits a partly filled f shell, and may change the gap and this spectrum markedly.", "The onsets share the error of HSE06's gap. We have no test on such magnets, and in our tests on four magnetic dioxides of actinides HSE06 missed the measured gap by 0.3 eV on average.", "Coordinates of k are in the reciprocal axes of the conventional cell.", "The remaining notes are on the crystal's structure and ground state.", "A partly filled 5f shell has several states in r²SCAN, and a calculation can end in one that is up to 0.1 eV per atom above the lowest, with another gap and another ranking of the magnetic orders.", "r²SCAN puts the filled 5f levels of plutonium too high and the empty ones too low, so the real gap may be much wider than r²SCAN's.", "r²SCAN can choose the wrong magnetic order, or give one to a crystal that really has none."], "caution": "The crystal's structure or ground state is in some doubt; see the notes after the results.", "values": {"refractive_index_at_long_wavelengths": 2.99, "electronic_permittivity": 8.95, "refractive_index_at_589_nm": 2.47, "refractive_index_at_589_nm_by_polarisation": {"along a": 2.44, "along b": 2.8, "along c": 2.31}, "birefringence_at_long_wavelengths": 0.394, "birefringence_at_589_nm": 0.491, "abbe_number": null, "onset_of_direct_absorption_at_1_per_μm_eV": 1.26, "onset_above_band_gap_eV": 0.4, "onset_of_direct_absorption_at_10_per_μm_eV": 1.46, "direct_absorption_at_589_nm_per_μm": 21, "efficiency_of_an_ideal_solar_cell_0.5_μm_thick_by_direct_absorption_percent": 19.5}, "structure": {"cell": {"a": 4.103, "b": 13.778, "c": 10.589}, "sites": [["Tl", "4c", 0, 0.2727, 0.25], ["Ag", "4c", 0, 0.5657, 0.25], ["Pu", "4a", 0, 0, 0], ["S", "4c", 0, 0.9461, 0.25], ["S", "8f", 0, 0.3734, 0.5318]], "relaxed_in": "r²SCAN", "starting_structure": "a calculated one from the Open Quantum Materials Database"}, "ground_state": {"method": "r²SCAN", "program": "dft", "energy_above_hull_meV_per_atom": 0, "magnetic_order": "ferromagnetic", "kind_of_order_is_decided_in_this_method": false}, "notes_on_the_results": {"notes": ["Every transition is moved up by 0.60 eV, which makes the least direct gap 1.24 eV, as in HSE06. The band gap in HSE06 is 0.86 eV, and without phonons nothing is absorbed between the two.", "The transition across r²SCAN's least direct gap, at a point near k = (0.38, 0.99, 0.01), is weak: its Kane energy 2|p|²/m is 0.01 eV, as a mean over polarisations (0.00 along a, 0.04 along b and 0.00 along c). The first transition at that point whose mean Kane energy is 1 eV or more lies 2.18 eV higher.", "The polarisations' onsets lie close together: their spread, from where one reaches 1 per μm to where all do, is 0.04 eV.", "Up to 8 eV, the mean ε₂, smoothed by 0.1 eV, has peaks of 6.9 at 1.9 eV and 9.5 at 5.1 eV.", "Light of 589 nm lies above the direct gap, so the index there is the real part of a complex one, which we haven't tested and which can change fast with the wavelength. The mean index doesn't rise from 656 nm to 486, where it is 2.91 and 2.81, so it has no Abbe number.", "Sunlight (AM1.5G) offers 52.1 mA/cm² above the band gap of 0.86 eV, of which a film 500 nm thick on a mirror, with no reflection at its front, absorbs 37.2 by direct transitions. With only the radiative loss of a perfect absorber with that gap, a film's efficiency would be 19.5%. With so indirect a gap a real film also absorbs with a phonon's help, as silicon does, and could be far more efficient.", "The remaining notes are on the crystal's structure and ground state.", "The ground state's moments on plutonium are the spins alone, without the orbital moments that spin–orbit coupling brings. The real moments on plutonium, and their order, may be quite different, or they may vanish.", "The magnetic order is undecided, since the lowest states are too close to rank with confidence.", "The gap depends on the order: in r²SCAN and on the same k-points, another state, with opposed spins and no net moment, has a gap that is 0.05 eV wider."]}, "run_times": {"this_property": ["HSE06 single point with band energies, 2 runs (12 atoms, 24 k-points, bands at 7 k-points, spin-polarised): 8.6 to 16 min each on 16 vCPUs (Intel Xeon).", "PBEsol+U single point, 2 runs (12 atoms, 12 k-points, spin-polarised): 15 to 44 s each on 4 vCPUs (Intel Xeon).", "PBEsol+U search for the lowest filling of the orbitals (12 atoms, 12 k-points, spin-polarised, light settings): 99 s on 4 vCPUs (Intel Xeon).", "r²SCAN single point with independent-particle optics, 2 runs (12 atoms, 144 k-points, spin-polarised): 38 s (1 k-point for the optics, 43 empty bands) and 5.7 min (79 empty bands, k·p interpolation between the k-points) on 16 vCPUs.", "Together these used 8.4 vCPU-hours."]}}